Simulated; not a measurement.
{"formula": "InTaO4", "space_group": "P2/c", "property": "the elastic constants, and the bulk, shear and Young's moduli, in a hybrid", "method": {"name": "small strains in a hybrid, starting from the crystal as relaxed in PBE0", "program": "dft", "run_in": "PBE0", "as_run": ["The DFT code strained the relaxed crystal in PBE0. Its stresses are corrected for a coarse k-mesh by runs of r²SCAN."], "in_general": "The crystal is strained slightly along each independent direction, in the hybrid that relaxed it and its own magnetic order. Each cell's atoms are relaxed on a coarse k-mesh, and r²SCAN's change of stress on a fine one corrects for that, except in a magnetic or correlated insulator, or where a strain nearly closes r²SCAN's gap. The moduli are Hill's means at 0 K. The DFT code relaxes the crystal and each strained cell's atoms, and gives the stresses. Our own scripts combine them and fit the constants."}, "notes": ["The DFT code strained the relaxed crystal in PBE0. Its stresses are corrected for a coarse k-mesh by runs of r²SCAN."], "values": {"bulk_modulus_in_GPa": 193, "shear_modulus_in_GPa": 78, "Young's_modulus_in_GPa": 206}, "structure": {"cell": {"a": 4.835, "b": 5.797, "c": 5.163, "beta": 91.34}, "sites": [["In", "2e", 0, 0.1763, 0.25], ["Ta", "2f", 0.5, 0.6724, 0.25], ["O", "4g", 0.2398, 0.1217, 0.5995], ["O", "4g", 0.2865, 0.3962, 0.0641]], "relaxed_in": "PBE0", "starting_structure": "a measured one from the Crystallography Open Database"}, "notes_on_the_results": {"notes": ["Elastic constants in GPa (atoms relaxed under strains of about 1%, x along a and y in the plane of a and b): C₁₁ = 279, C₁₂ = 158, C₁₃ = 160, C₂₂ = 269, C₂₃ = 122, C₃₃ = 321, C₄₄ = 82.0, C₅₅ = 99.6, C₆₆ = 74.7, C₁₅ = 5.2, C₂₅ = −4.0, C₃₅ = 20.5, C₄₆ = −8.8.", "A polycrystal, by Hill's mean: bulk modulus 193 GPa, shear modulus 77.8 GPa, Young's modulus 206 GPa, Poisson's ratio 0.32.", "Held at the hybrid's lattice and not its own, and with its atoms relaxed, r²SCAN gives a bulk modulus of 192 GPa and a shear modulus of 76.4 GPa."]}, "run_times": {"this_calculation": ["r²SCAN relaxation in a fixed cell for the elastic constants, 9 runs (12 atoms, 150 k-points): from 10 s (5 steps) to 18 s (6 steps) on 16 vCPUs, summing to 1.9 min.", "PBE0 relaxation in a fixed cell for the elastic constants, 8 runs (12 atoms, 24 k-points, 4 steps): 12 to 33 s each on 16 vCPUs, summing to 2.5 min.", "r²SCAN single point for the elastic constants, 16 runs (12 atoms): from 4 s (24 k-points) to 12 s (150 k-points) on 4 vCPUs, summing to 1.9 min.", "Together these used 78 vCPU-minutes."]}}